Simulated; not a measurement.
{"formula": "MgZnTeSe", "space_group": "R3m", "property": "point defect", "of": {"defect": "Mg on Zn's site"}, "method": {"name": "HSE06 supercell at one k-point, with the atoms held where r²SCAN+rVV10 left them after a search in PBEsol, and corrected for its size", "program": "VASP 6.6.1, with our DFT code for the band gap and the permittivities, and pydefect 0.10.1 for the correction"}, "notes": ["Charges from +2 to −2 were calculated, in a supercell of 48 atoms whose images lie 11.3 Å apart. There, at one mean-value k-point, away from Γ, VASP relaxed 15 defect structures with PBEsol, and then, with r²SCAN+rVV10, the best at each charge that the defect held. A relaxation stops, often at its first step in the second functional, once it is predicted to gain under 4 meV more in the first or 8 meV in the second, and that gain is counted. One that runs out of steps may have up to 50 meV left. The size correction (after Kumagai and Oba) uses a static permittivity of 8.4.", "An electron that might trap itself beside it wasn't sought. Only the nearest neighbours are listed, so longer bonds may be left out.", "The remaining notes are on the crystal's structure and ground state.", "The gap in r²SCAN+rVV10 is typically 20 to 30% too narrow, by our tests.", "With spin–orbit coupling a gap in r²SCAN+rVV10 is usually too narrow, so it needn't be nearer the real one than the gap without."], "caution": "Some of these results are doubtful; see the notes after them.", "structure": {"cell": {"a": 4.263, "c": 20.817}, "sites": [["Mg", "3a", 0, 0, 0], ["Zn", "3a", 0, 0, 0.4881], ["Te", "3a", 0, 0, 0.8654], ["Se", "3a", 0, 0, 0.37]], "relaxed_in": "r²SCAN+rVV10", "starting_structure": "a calculated one, made by putting other elements into a structure from the Materials Project or the Crystallography Open Database and relaxing it with the learned potential PET-OMat"}, "values": {"host_band_gap_eV": 2.54, "stable_charges": [0], "transition_levels": []}, "ground_state": {"method": "r²SCAN+rVV10", "program": "our DFT code", "energy_above_hull_meV_per_atom": 38, "magnetic_order": "none"}, "notes_on_the_results": {"notes": ["VASP then ran HSE06 on one of the defect's structures and on the perfect cell, with the atoms held. Those are the states that were stable in r²SCAN or might become so, and the hybrid hasn't tested any other charge. The valence-band top is the perfect cell's highest level, moved by r²SCAN's step from its k-point to the true top, and the gap of 2.5 eV is HSE06's by our DFT code. These values leave out spin–orbit coupling, which narrows the ground state's gap by 0.25 eV.", "The defect is neutral at every Fermi level, with no level found in the gap. No positive state was found to be stable in the gap. No negative state was found to be stable in the gap.", "Counting from the valence-band top, the study from r²SCAN+rVV10's energies, in the same gap, has no level in the gap.", "At a charge of 0, it has 1 Se at 2.54 Å and 3 Te at 2.75 Å, where Zn had 1 Se at 2.46 Å and 3 Te at 2.63 Å.", "HSE06 often makes so wide a gap too narrow, by a few tenths of an eV or, in the widest, by over 2 eV, so levels may lie further from one edge or both than is given, and one just inside the true gap may be missed."], "on_the_method": {"known_error": "This sort of defect wasn't checked systematically, but donors' levels deeper than 0.1 eV were 0.3 eV from measured ones on average, and anion vacancies' 0.5 eV."}}, "run_times": {"this_property": ["Our DFT code, r²SCAN single point, 2 runs (4 atoms): 8 s (108 k-points) and 24 s (392 k-points) on 4 vCPUs.", "Our DFT code, r²SCAN single point with band energies, 2 runs (4 atoms, 108 k-points): 4 s (bands at 3 k-points) and 12 s (bands at 68 k-points) on 4 vCPUs (Intel Xeon).", "Our DFT code, HSE06 single point (4 atoms, 108 k-points): 14 s on 16 vCPUs (AMD EPYC).", "Our DFT code, r²SCAN single point with band energies (4 atoms, 196 k-points, bands at 4 k-points): 7 s on 4 vCPUs (AMD EPYC).", "Our DFT code, r²SCAN DFPT Γ-point phonons, permittivity and Born charges with their ground state (4 atoms, 196 k-points, further k-points of its own for the field's response): 57 s on 4 vCPUs (AMD EPYC).", "pydefect, finite-size charge corrections, 12 runs: 2 to 3 s each on 4 vCPUs (AMD EPYC), summing to 33 s.", "Its runs, timed or not, include those on the perfect crystal, and the semilocal search for the defect's structures."]}}